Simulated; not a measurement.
{"formula": "Tb4Fe3B6", "space_group": "C2/m", "property": "electric field gradients and quadrupole couplings", "method": {"name": "r²SCAN", "program": "our DFT code", "known_error": "In our tests on 74 crystals, none a known magnet or with a U, 83 quadrupole couplings lay typically 10% from the measured ones, but small ones can be far off, and in four salts with nearly degenerate d orbitals Fe's Mössbauer splittings were mostly 1.6 to 3 times too large."}, "notes": ["The gradients are for atoms at rest. Vzz is the tensor's principal value of largest size. A coupling is the size of eQVzz/h, for the isotope's tabulated quadrupole moment Q (Stone, IAEA, INDC(NDS)-0833, 2021). A site's number counts its element's sites in the structure's order.", "The gradients are those of the magnetic state, whose order, uneven filling of the orbitals or slight distortion can give a site a gradient or an asymmetry that the structure's symmetry forbids. Where it makes a site's atoms differ, the largest is given. An NQR line leaves out the hyperfine field of that order, which would split it.", "In our tests on five metals of lanthanides with 4f in the core, each relaxed in both codes, our DFT code's and VASP's gradients at atoms other than the lanthanide and Pt differed by up to a quarter, and small ones and their asymmetries by more.", "Any hyperfine field from the 4f moments of Tb is left out.", "The remaining notes are on the crystal's structure and ground state.", "Tb is calculated as trivalent, with its 4f electrons held in the core, so their moment and levels are left out. Its PAW file is pslibrary's, regenerated with an added f projector that was set by agreement with VASP.", "r²SCAN puts the magnetic metals Cr, Fe and Co too low in energy beside many of their compounds, so one that has been made can seem unstable, most of all where that element is among its competing phases.", "r²SCAN can give a metal moments that are too large, or that the real one lacks, and can choose the wrong order."], "caution": "Some of these results are doubtful; see the notes after them.", "structure": {"cell": {"a": 9.282, "b": 5.335, "c": 7.558, "beta": 105.34}, "sites": [["Tb", "4i", 0.2253, 0, 0.77], ["Tb", "4i", 0.4433, 0, 0.2313], ["Fe", "2a", 0, 0, 0], ["Fe", "4i", 0.1277, 0, 0.3322], ["B", "4h", 0, 0.1678, 0.5], ["B", "8j", 0.1668, 0.3339, 0.5012]], "relaxed_in": "r²SCAN", "starting_structure": "a calculated one from the Materials Project"}, "values": {"sites": {"Tb1": {"Vzz_1e21_V_per_m2": null}, "Tb2": {"Vzz_1e21_V_per_m2": null}, "Fe1": {"Vzz_1e21_V_per_m2": -10.7, "asymmetry": 0.13}, "Fe2": {"Vzz_1e21_V_per_m2": 1.81, "asymmetry": 0.05}, "B1": {"Vzz_1e21_V_per_m2": 0.46, "asymmetry": 0.03, "Vzz_axis": "at 87° to its shortest bond (to B)", "isotope": "11B", "quadrupole_coupling_size_MHz": 0.454, "highest_NQR_line_MHz": 0.227}, "B2": {"Vzz_1e21_V_per_m2": 0.49, "asymmetry": 0.18, "Vzz_axis": "at 82° to its shortest bond (to B)", "isotope": "11B", "quadrupole_coupling_size_MHz": 0.48, "highest_NQR_line_MHz": 0.241}}}, "ground_state": {"method": "r²SCAN", "program": "our DFT code", "energy_above_hull_meV_per_atom": 70, "magnetic_order_without_4f_moments": "antiferromagnetic"}, "notes_on_the_results": {"notes": ["In 10²¹ V/m², Vzz comes out as −9.88 (asymmetry 0.19) at Tb1 and −8.91 (asymmetry 0.99) at Tb2. That isn't given as a value, since the 4f electrons are frozen as a round shell, which leaves out their own gradient.", "By Löwdin's projections, B1's p orbital along the axis of Vzz holds 0.89 electrons, and the two across it 0.86 each on average; B2's p orbital along the axis of Vzz holds 0.90 electrons, and the two across it 0.87 each on average. These counts move charge from anions to cations, so they compare only between sites with like neighbours, and to about 0.03 electron. In our tests an imbalance of under 0.2 electron followed the gradient poorly.", "At Fe1 and Fe2, a coarser mesh of k-points may change the gradient by up to a quarter, or by 0.04 × 10²¹ V/m² where it is small.", "Where the asymmetry is near 1, Vzz's sign and axis say little.", "The remaining notes are on the crystal's structure and ground state.", "The crystal's relaxation began in space group R-3m with 13 atoms in the primitive cell, and didn't keep that symmetry."]}, "run_times": {"this_property": ["Our DFT code, r²SCAN single point with electric field gradients, 2 runs (26 atoms, spin-polarised): 45 s (160 k-points) and 60 s (288 k-points) on 16 vCPUs (AMD EPYC).", "Our DFT code, r²SCAN single point (26 atoms, 392 k-points, spin-polarised): 1.9 min on 16 vCPUs (AMD EPYC).", "Together these used 58 vCPU-minutes."]}}